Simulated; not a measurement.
{"formula": "Na2ZrSe3", "space_group": "C2/m", "property": "spin–orbit splittings at the band edges", "method": {"name": "r²SCAN with spin–orbit coupling", "program": "dft", "known_error": "In our tests on 11 semiconductors with no atom heavier than tellurium, r²SCAN's split-off energies were typically 5% under the measured ones (in Carrier and Wei, arXiv:cond-mat/0403409), while its gaps are usually too narrow, and its spin splittings have had only one test against measurement (Sakano et al., arXiv:1205.3005)."}, "notes": ["The bands, and so the gap, were made self-consistent with spin–orbit coupling, with no atom moved.", "The crystal has an inversion, which with time reversal keeps every level twofold, so no band's spins are split.", "Coordinates of k are in the reciprocal axes of the conventional cell.", "The remaining notes are on the crystal's structure and ground state.", "The gap in r²SCAN is typically 20 to 30% too narrow, by our tests."], "values": {"r²SCAN_gap_without_the_coupling_eV": 1.69, "r²SCAN_gap_with_the_coupling_eV": 1.57, "valence_top_at": "Γ", "conduction_bottom_at": "zone-boundary point k = (0, 1, 0)", "valence_split_off_energy_eV": 0.41, "valence_spin_splitting_meV": 0, "valence_spin_splitting_coefficient_α_eV_Å": 0, "conduction_spin_splitting_meV": 0, "conduction_spin_splitting_coefficient_α_eV_Å": 0}, "structure": {"cell": {"a": 6.955, "b": 12.064, "c": 7.246, "beta": 108.9}, "sites": [["Na", "2a", 0, 0, 0], ["Na", "2d", 0, 0.5, 0.5], ["Na", "4g", 0, 0.3421, 0], ["Zr", "4h", 0, 0.1685, 0.5], ["Se", "4i", 0.2157, 0, 0.7239], ["Se", "8j", 0.2441, 0.18, 0.2748]], "relaxed_in": "r²SCAN", "starting_structure": "a measured one from the Crystallography Open Database"}, "ground_state": {"method": "r²SCAN", "program": "dft", "energy_above_hull_meV_per_atom": 0, "magnetic_order": "none"}, "notes_on_the_results": {"notes": ["Without the coupling, the valence edge at Γ has three levels within 235 meV. With it, the second pair of levels there lies 124 meV lower than the first, and the third 518 meV lower. That fits one threefold level which the crystal field has split, with a split-off energy of 414 meV, though the levels' orbitals weren't examined.", "Without the coupling, the conduction edge isn't a threefold level that lies clear of the other bands, so it gets no split-off energy."]}, "run_times": {"this_property": ["r²SCAN+SOC single point with band energies (12 atoms, 36 k-points, with a search for the band edges): 6.0 min on 16 vCPUs (AMD EPYC)."]}}